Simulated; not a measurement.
{"formula": "HfTi5Al3", "space_group": "P6_3/mcm", "property": "magnetic moments under pressure", "method": {"name": "r²SCAN, from cells of slightly less and more volume with the shape and atoms relaxed, at 0 K", "program": "dft", "known_error": "In our tests of r²SCAN on three strongly magnetic metals, the net moment's fall with pressure was within 12% of the measured one in two of them, but three times too small in YFe₂, and in 29 crystals whose d ln m/d ln V was 1 or more, another meta-GGA found no magnetic order in half, and typically differed by a factor of two in the rest."}, "notes": ["The values leave out spin–orbit coupling."], "caution": "The crystal's structure or ground state is in some doubt; see the notes after the results.", "structure": {"cell": {"a": 7.942, "c": 5.635}, "sites": [["Hf", "2b", 0, 0, 0], ["Ti", "4d", "1/3", "2/3", 0], ["Ti", "6g", 0.3385, 0, 0.25], ["Al", "6g", 0.6666, 0, 0.25]], "relaxed_in": "r²SCAN", "starting_structure": "a calculated one from the Alexandria database"}, "values": {"log_moment_slope_with_log_volume": 7.33, "hydrostatic_bulk_modulus_GPa": 112}, "ground_state": {"method": "r²SCAN", "program": "dft", "energy_above_hull_meV_per_atom": 35, "magnetic_order": "antiferromagnetic"}, "notes_on_the_results": {"notes": ["With 2% less and more volume (steps of 0.02 in ln V), and the shape and atoms relaxed, in the same magnetic order, the pressure changes by +2.33 and −2.17 GPa, which is a bulk modulus of 112 GPa. Each 1% of volume changes a by 0.30% and c by 0.40%.", "The integral of the spin density's size, which is 0.20 μB per atom, changes by −16.36% when squeezed and by +12.97% when stretched, so d ln m/d ln V is 7.33.", "The remaining notes are on the crystal's structure and ground state.", "DFT often gives a metal weak moments that the real one lacks, so this one's may not be real."]}, "run_times": {"this_property": ["r²SCAN relaxation in a fixed cell, 5 runs (18 atoms, 441 k-points, spin-polarised): from 45 s (1 step) to 2.6 min (4 steps) on 16 vCPUs (Intel Xeon), summing to 8.0 min."]}}